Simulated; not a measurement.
{"formula": "Ba2PtS3", "space_group": "Immm", "property": "electric field gradients and quadrupole couplings", "method": {"name": "r²SCAN+rVV10", "program": "dft", "known_error": "In our tests on 74 crystals, none a known magnet or with a U, 83 quadrupole couplings lay typically 10% from the measured ones, but small ones can be far off, and in four salts with nearly degenerate d orbitals Fe's Mössbauer splittings were mostly 1.6 to 3 times too large."}, "notes": ["The gradients are for atoms at rest. Vzz is the tensor's principal value of largest size. A coupling is the size of eQVzz/h, for the isotope's tabulated quadrupole moment Q (Stone, IAEA, INDC(NDS)-0833, 2021). A site's number counts its element's sites in the structure's order.", "Spin–orbit coupling is left out, which can move the gradients at and beside Pt. In our tests it moved some heavy elements' by next to nothing, and Bi's in Bi₂Se₃ by over half.", "The gradients are those of the magnetic state, whose order, uneven filling of the orbitals or slight distortion can give a site a gradient or an asymmetry that the structure's symmetry forbids. Where it makes a site's atoms differ, the largest is given. An NQR line leaves out the hyperfine field of that order, which would split it."], "caution": "Some of these results are doubtful; see the notes after them.", "structure": {"cell": {"a": 4.388, "b": 4.711, "c": 15.474}, "sites": [["Ba", "4i", 0, 0, 0.3557], ["Pt", "2a", 0, 0, 0], ["S", "2d", 0.5, 0, 0.5], ["S", "4i", 0, 0, 0.1544]], "relaxed_in": "r²SCAN+rVV10", "starting_structure": "a calculated one from the Open Quantum Materials Database"}, "values": {"sites": {"Ba": {"Vzz_1e21_V_per_m2": -4.39, "asymmetry": 0.96, "isotope": "137Ba", "quadrupole_coupling_size_MHz": 25.0, "highest_NQR_line_MHz": 14.3}, "Pt": {"Vzz_1e21_V_per_m2": null}, "S1": {"Vzz_1e21_V_per_m2": 18.6, "asymmetry": 0.67, "Vzz_axis": "along b (towards a neighbouring Pt)", "isotope": "33S", "quadrupole_coupling_size_MHz": 31.2, "highest_NQR_line_MHz": 16.7}, "S2": {"Vzz_1e21_V_per_m2": 11.3, "asymmetry": 0.17, "Vzz_axis": "along c (towards a neighbouring Pt)", "isotope": "33S", "quadrupole_coupling_size_MHz": 18.9, "highest_NQR_line_MHz": 9.52}}}, "ground_state": {"method": "r²SCAN+rVV10", "program": "dft", "energy_above_hull_meV_per_atom": 90, "magnetic_order": "ferromagnetic", "kind_of_order_is_decided_in_this_method": false}, "notes_on_the_results": {"notes": ["In 10²¹ V/m², Vzz comes out as −20.8 (asymmetry 0.56) at Pt. That isn't given as a value, since it's what is left of large parts that cancel, on which our codes have disagreed.", "By Löwdin's projections, S1's p orbital along the axis of Vzz holds 1.29 electrons, and the two across it 1.67 each on average; S2's p orbital along the axis of Vzz holds 1.41 electrons, and the two across it 1.66 each on average. These counts move charge from anions to cations, so they compare only between sites with like neighbours, and to about 0.03 electron. In our tests such counts followed large changes of a gradient, but not always those of about 10%.", "At Ba, a coarser mesh of k-points may change the gradient by up to a quarter, or by 0.04 × 10²¹ V/m² where it is small.", "Where the asymmetry is near 1, Vzz's sign and axis say little.", "The remaining notes are on the crystal's structure and ground state.", "The magnetic order is undecided, since no order with opposed spins was tried. DFT often gives a metal weak moments that the real one lacks, so this one's may not be real.", "The moments vanish in a run with spin–orbit coupling, so the magnetic order that is given may exist only without it."]}, "run_times": {"this_property": ["r²SCAN+rVV10 single point with electric field gradients, 2 runs (6 atoms, spin-polarised): 20 s (1,200 k-points) and 72 s (2,688 k-points) on 16 vCPUs.", "r²SCAN+rVV10 single point (6 atoms, 576 k-points, spin-polarised): 29 s on 16 vCPUs (Intel Xeon).", "Together these used 32 vCPU-minutes."]}}